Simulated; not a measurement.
{"formula": "Nb6InSn", "space_group": "Pm-3", "property": "electric field gradients and quadrupole couplings", "method": {"name": "r²SCAN", "program": "dft", "known_error": "In our tests on 74 crystals, none a known magnet or with a U, 83 quadrupole couplings lay typically 10% from the measured ones, but small ones can be far off, and in four salts with nearly degenerate d orbitals Fe's Mössbauer splittings were mostly 1.6 to 3 times too large."}, "notes": ["The gradients are for atoms at rest. Vzz is the tensor's principal value of largest size. A coupling is the size of eQVzz/h, for the isotope's tabulated quadrupole moment Q (Stone, IAEA, INDC(NDS)-0833, 2021).", "Spin–orbit coupling is left out, which can move the gradients at and beside In and Sn. In our tests it moved some heavy elements' by next to nothing, and Bi's in Bi₂Se₃ by over half.", "The gradients are those of the magnetic state, whose order, uneven filling of the orbitals or slight distortion can give a site a gradient or an asymmetry that the structure's symmetry forbids. Where it makes a site's atoms differ, the largest is given. An NQR line leaves out the hyperfine field of that order, which would split it."], "caution": "The crystal's structure or ground state is in some doubt; see the notes after the results.", "structure": {"cell": {"a": 5.307}, "sites": [["Nb", "6f", 0.2518, 0, 0.5], ["In", "1a", 0, 0, 0], ["Sn", "1b", 0.5, 0.5, 0.5]], "relaxed_in": "r²SCAN", "starting_structure": "a calculated one, made by putting other elements into a structure from the Materials Project or the Crystallography Open Database and relaxing it with the learned potential PET-OMat"}, "values": {"sites": {"Nb": {"Vzz_1e21_V_per_m2": 7.03, "asymmetry": 0.05, "Vzz_axis": "along ⟨100⟩ (towards a neighbouring Nb)", "isotope": "93Nb", "quadrupole_coupling_size_MHz": 54.4, "highest_NQR_line_MHz": 9.06}, "In": {"Vzz_1e21_V_per_m2": 0.0}, "Sn": {"Vzz_1e21_V_per_m2": 0.0}}}, "ground_state": {"method": "r²SCAN", "program": "dft", "energy_above_hull_meV_per_atom": 20, "magnetic_order": "ferromagnetic", "kind_of_order_is_decided_in_this_method": false}, "notes_on_the_results": {"notes": ["Among the atoms of Nb, Vzz lies along 3 different directions.", "By Löwdin's projections, Nb's d orbitals hold 4.35 electrons, and dxy + dx²−y² − (dxz + dyz)/2 − dz² is −0.08, with z along the axis of Vzz. These counts move charge from anions to cations, so they compare only between sites with like neighbours, and to about 0.03 electron. A positive imbalance makes Vzz more positive, but uneven p orbitals, which aren't counted, often outweigh it.", "The remaining notes are on the crystal's structure and ground state.", "Learned potentials relaxed some other structures of this formula and put them higher, and DFT didn't calculate them, so one may still be lower.", "The magnetic order is undecided, since the lowest states are too close to rank with confidence. DFT often gives a metal weak moments that the real one lacks, so this one's may not be real.", "The moments vanish in a run with spin–orbit coupling, so the magnetic order that is given may exist only without it."]}, "run_times": {"this_property": ["r²SCAN single point with electric field gradients, 2 runs (8 atoms, spin-polarised): 20 s (1,372 k-points) and 40 s (2,662 k-points) on 16 vCPUs (AMD EPYC).", "r²SCAN single point (8 atoms, 686 k-points, spin-polarised): 55 s on 4 vCPUs (AMD EPYC).", "Together these used 20 vCPU-minutes."]}}